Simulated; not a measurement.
{"fragment": "SiH2CH3", "formula": "SiCH5", "face": "Ru(0001)", "about": "Part of a network of reactions for the thermal atomic layer deposition of Ru on itself. The slab was cut from the crystal at rev-vdW-DF2's lattice (a = 2.711, c = 4.276 Å), and is 6.4 Å thick, with its lowest 50% of atoms held. In rev-vdW-DF2's tests of this slab with Cl, CO and an adatom, a finer k-mesh than the energies' moved an energy of adsorption by up to 0.01 eV (0.5%), a wider cell (where the site was the same) by 0.01 eV (0.6%), and more held layers by 0.07 eV (3.3%), where the percentages are of those energies' mean size.", "method": "Plane-wave PAW DFT. rev-vdW-DF2 made the structures and vibrations, from starts that learned potentials proposed, and r²SCAN+rVV10, optB88-vdW and RPBE are single points on those structures. optB88-vdW is close kin to rev-vdW-DF2, so their agreement shows little, and RPBE has no dispersion, so it binds large fragments too weakly. A star marks what is adsorbed. Each fragment is alone in its cell on a clean face, where a film that grows is crowded and rough. Energies are electronic, with no zero-point energy unless they say so. The slab is Ru64, with its lowest 32 atoms held, in a cell of 1.02 nm² by 22.5 Å, with a dipole correction. Its k-mesh is 2×2 shifted for structures and 3×3 shifted for energies, which are extrapolated from a Gaussian smearing of 0.2 eV. Each energy had a search for lower electronic states. rev-vdW-DF2's also tested for a magnet, and the other methods have spin only where it found one. Free molecules and solids were relaxed in rev-vdW-DF2 too, in cells and meshes of their own, and each method has one cutoff for them and the slab. Atoms count as bonded within 1.22 times the sum of their covalent radii plus 0.1 Å, and hollows of different stacking aren't told apart. Wavenumbers are with the slab held still, so by the reduced mass the stretch of a bond to one of its atoms is too low, by up to about half where that atom is much the lighter.", "search": "The learned potential PET-MAD relaxed 40 starts, which were made by docking it at random sites. It then tried 16 changes to the lowest. Another learned potential relaxed 96 more starts. DFT relaxed 4 of the proposed structures. Its state came from none of those searches' starts, but from a second search or a saddle's descent.", "known_errors": ["Against 9 binding energies of H, O and small molecules on Ru, Rh and Ir, derived from measurements, the mean absolute error was 0.33 eV (29% of the mean size) in rev-vdW-DF2, 0.49 (43%) in r²SCAN+rVV10, 0.33 (29%) in optB88-vdW and 0.29 (25%) in RPBE. In rev-vdW-DF2, all of them were too strong. RPBE's error is mostly that of NH₃ and two alkanes, which it binds too weakly or not at all. In rev-vdW-DF2, 7 differences between them of over 0.2 eV (0.61 on average) were 25% off, and 100% had the right sign. So rev-vdW-DF2 missed our pass mark (0.2 eV and 25%, with differences under 50% off and 85% right in sign). Trends between faces are barely tested. No measured case had a halogen, a precursor or a large ligand, or was on Mo or a compound.", "A random 75 early fragments were searched again, about three times as hard and from another seed. In rev-vdW-DF2 that found a state over 0.1 eV lower (3% of a mean formation energy) in 6 of them, by at most 0.8 eV. The larger ones among them had had about 50 to 65 starts on PET-MAD, where later ones have 112."], "first_starts_that_became_something_else_on_PET-MAD": {"SiCH3* + 2 H*": 23, "SiHCH3* + H*": 1}, "formation_energy_eV": {"reaction": "CH4(g) + SiH4(g) → SiH2CH3* + 1.5 H2(g)", "rev-vdW-DF2": -2.53, "r²SCAN+rVV10": -2.9, "optB88-vdW": -2.31, "RPBE": -1.71, "range": "1.19 eV, 50% of their mean size (0.59 eV without RPBE)", "signs": "agree"}, "in_rev-vdW-DF2": {"bonded": "Si to 3 Ru; H to 1 Ru (×2)", "bonds_to_the_slab_Å": {"Si5–Ru(s)": [2.36, 2.38, 2.38], "H6–Ru(s)": [1.67], "H7–Ru(s)": [1.67]}, "own_bonds_Å": {"C1–H2": 1.1, "C1–H3": 1.1, "C1–H4": 1.1, "C1–Si5": 1.87}, "bader_charge_e": 0.33, "bader_charges_e": {"C1": -0.73, "H2": 0.04, "H3": 0.04, "H4": 0.03, "Si5": 1.46, "H6": -0.26, "H7": -0.26}, "work_function_eV": {"clean": 5.3, "with_it": 4.71}, "d_band_centre_of_the_bonded_atoms_when_clean_eV": -1.46, "largest_move_of_a_slab_atom_Å": 0.12, "wavenumbers_cm-1": "90 97 138 216 233 273 327 360 456 477 718 745 761 1223 1393 1396 1782 1784 2945 3028 3034", "poses_and_their_eV_above_it_on_the_structures_mesh": [["Si to 3 Ru; H to 1 Ru (×2)", 0.0], ["Si to 3 Ru; H to 1 Ru (×2)", 0.12]], "structure_Å": "C1 0.00 0.00 3.65; H2 0.02 -1.04 3.99; H3 0.91 0.51 3.99; H4 -0.88 0.51 4.08; Si5 -0.07 0.04 1.78; H6 -1.82 -0.78 1.73; H7 -0.23 1.97 1.73; Ru(s) -1.54 -0.75 0.08; Ru(s) 1.31 -0.76 0.04; Ru(s) -0.12 1.71 0.08"}, "notes_on_the_results": {"doubts": ["It is 0.12 eV higher in rev-vdW-DF2 in the lowest pose found with no bond past the usual limit."]}, "run_times": ["a search for a fragment's poses with the learned potential PET-MAD (71 atoms): 251 s on 16 vCPUs (Intel Xeon).", "relaxations with a learned potential, and not DFT (71 atoms): 8 s on one shared H100.", "rev-vdW-DF2 relaxation of a slab, 5 runs (64 to 71 atoms): 29 to 221 s each on 16 vCPUs (AMD EPYC, Intel Xeon).", "rev-vdW-DF2 single point on a slab, with a search for lower electronic states, 3 runs (64 to 71 atoms): 16 to 757 s each on 16 vCPUs (AMD EPYC, Intel Xeon).", "r²SCAN+rVV10 single point on a slab, with a search for lower electronic states, 2 runs (64 to 71 atoms): 130 to 151 s each on 16 vCPUs (AMD EPYC).", "optB88-vdW single point on a slab, with a search for lower electronic states, 2 runs (64 to 71 atoms): 32 to 90 s each on 16 vCPUs (AMD EPYC, Intel Xeon).", "RPBE single point on a slab, with a search for lower electronic states, 2 runs (64 to 71 atoms): 24 to 53 s each on 16 vCPUs (AMD EPYC, Intel Xeon).", "rev-vdW-DF2 force constants of an adsorbate by finite differences in the DFT code, 2 runs (71 atoms): 203 to 421 s each on 16 vCPUs (AMD EPYC, Intel Xeon)."]}